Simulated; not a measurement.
{"title": "Diffusion of Mo through ZrB₂, by Zr vacancies", "series": ["Guests in ZrB₂, on the Zr site", "Mo in conducting borides, oxides and phosphides, on a metal's site"], "method": "Plane-wave PAW DFT in our DFT code, in a neutral periodic cell of the ideal crystal, of fixed size, at 0 K, with no zero-point energy or spin–orbit coupling. The learned potential PET-OMat-S 1.0 proposed starting structures, and gives none of the values. r²SCAN relaxed them with quicker settings: a 2×2×2 k-mesh, a smearing of 0.2 eV, coarser grids, larger cores for a host's late metals, and plane waves that fade out around 390 eV. r²SCAN's energies are single points at those structures, on a 5×5×5 mesh (interpolated from a coarser one) with that cutoff at 450 eV and a search for lower electronic and magnetic states, and are extrapolated from a smearing of 0.1 eV to none. PBEsol, RPBE and optB86b-vdW gave single points on the coarse mesh, with spin only where r²SCAN has moments and with those structures stretched to each one's own lattice, and take r²SCAN's correction for the mesh. ", "search": "The potential found 10 forms and tried 49 paths between them. r²SCAN then made 14 relaxations, screened the saddles that could matter by single points, and made 7 climbing-image elastic bands, from bent starts. No saddle's vibrations were calculated. The search allows one vacancy, within 5.8 Å of the guest, and at most one host atom on a wrong site, so it leaves out clusters of vacancies. This is diffusion through the perfect lattice, while in a real film grain boundaries are often much faster.", "definitions": "The migration barrier is the highest saddle of the lowest path found on which the guest can travel without end, over the defect's lowest form. The pair has to travel as a whole, so the vacancy must also get round the guest, or leave it and come back. A binding energy is positive where the two attract. The activation energies are the highest saddle over the lone guest on its site, with and without the cost of making the vacancy, and hold at low temperature while few guests are paired. But where a vacancy costs less than the binding energy, most guests on these sites are paired in equilibrium, so the one with equilibrium vacancies counts from the pair, and equals the migration barrier. Clusters aren't allowed for. A guest that prefers another sort of site has to pay that difference too. A removed host atom goes to a reservoir at either of two limits. Each is where the host meets that pure element (hexagonal close-packed Zr; α-rhombohedral B) or, if that comes first, where the other element's vacancies cost nothing. Each method has its own limits, which are named as in r²SCAN. These are outer bounds, which ignore antisites, the host's other compounds and any that the guest would form. A relaxation volume is by how much the defect would swell the crystal at a fixed shape (which the bulk modulus also assumes), and directions are on the conventional cell's three axes.", "known_errors": "Against measurements, the main method's activation energies with equilibrium vacancies, taken at a pure element's chemical potential or midway between the two and not at these records' narrower limits, were 51% off on average (2.25 eV, and at worst 101% too high, for Mo in MoSi₂) for 10 cases in TiC, ZrC, NbC, NiAl, MoSi₂, TiSi₂, CoSi₂ and TiN, and 9 were too high. That misses our mark for the values. The other functionals erred alike. The cell's size and the search's limits explain a part. The rest, which wasn't tested, is probably that real samples are off stoichiometry, and diffuse by clusters of defects or along boundaries. So diffusion in a real film may be many decades faster. The barrier wasn't checked apart from the other terms. In tests, a final mesh 1.6 times as dense moved 9 barriers by 0.01 eV on average (0.4% of their size, and 0.03 eV at most), and 21 vacancies' formation energies by 0.03 eV on average (1.4% of their size, and 0.13 eV at most). Cells of twice the size moved 14 barriers by 0.09 eV on average (3.0% of their size, and 0.39 eV at most), and 12 vacancies' formation energies by 0.07 eV on average (2.3% of their size, and 0.29 eV at most). VASP in our DFT code's place moved 7 barriers by 0.01 eV on average (0.3% of their size, and 0.02 eV at most), and 4 vacancies' formation energies by 0.01 eV on average (0.3% of their size, and 0.02 eV at most). The search can miss a lower path or form. Of 53 routes that a test searched again, twice as hard and with other potentials, 4 ended with a saddle or a resting form over 0.1 eV lower, and 2 with one that much higher, by up to 23% of the barrier. Binding energies are less sure in proportion. The denser mesh moved 7 of them by 0.03 eV on average (9% of their size, and 0.06 eV at most), and the larger cells moved 10 by 0.04 eV (10%, and 0.14 eV at most).", "host": {"name": "ZrB₂", "structure": "AlB₂ type", "space_group": "P6/mmm (191)", "r²SCAN lattice constants, Å": [3.168, 3.168, 3.551], "r²SCAN bulk modulus, GPa": 243, "supercell": "192 sites, at least 12.67 Å from their images", "formation energy, eV per atom": {"r²SCAN": -1.07, "PBEsol": -1.08, "RPBE": -1.0, "optB86b-vdW": -1.05}, "r²SCAN mean Bader charges, e": {"Zr": 1.65, "B": -0.83}, "r²SCAN chemical potentials, in eV from the pure elements'": {"Zr-rich": {"Zr": 0.0, "B": -1.6}, "B-rich": {"Zr": -3.2, "B": 0.0}}}, "values": {"migration barrier, eV": {"r²SCAN": 6.34, "PBEsol": 6.7, "RPBE": 6.25, "optB86b-vdW": 6.43}, "vacancy's formation energy, eV": {"against pure Zr": {"r²SCAN": 5.22, "PBEsol": 5.71, "RPBE": 5.01, "optB86b-vdW": 5.39}, "Zr-rich": {"r²SCAN": 5.22, "PBEsol": 5.71, "RPBE": 5.01, "optB86b-vdW": 5.39}, "B-rich": {"r²SCAN": 2.02, "PBEsol": 2.47, "RPBE": 2.02, "optB86b-vdW": 2.24}}, "activation energy with equilibrium vacancies, eV": {"Zr-rich": {"r²SCAN": 10.95, "PBEsol": 11.79, "RPBE": 10.65, "optB86b-vdW": 11.21}, "B-rich": {"r²SCAN": 7.75, "PBEsol": 8.55, "RPBE": 7.66, "optB86b-vdW": 8.05}}, "binding energy of the lowest pair, eV": {"r²SCAN": 0.61, "PBEsol": 0.62, "RPBE": 0.6, "optB86b-vdW": 0.61}, "activation energy at a fixed concentration of vacancies, eV": {"r²SCAN": 5.73, "PBEsol": 6.08, "RPBE": 5.64, "optB86b-vdW": 5.82}, "r²SCAN binding energy of a pair 5.49 Å apart, partly with the quicker settings, eV": 0.19, "the path's highest hop that moves the guest": {"in which": "the guest moves 3.09 Å", "its top over the lowest pair, eV": {"r²SCAN": 6.34, "PBEsol": 6.7, "RPBE": 6.25, "optB86b-vdW": 6.43}}, "directions": "That barrier is for travel within the (0 0 1) plane or any equivalent. A vacancy that goes further than 5.8 Å from the guest wasn't tried, and might open more directions at that barrier.", "migration barrier in all three dimensions (an upper bound), eV": {"r²SCAN": 8.41, "PBEsol": 8.6, "RPBE": 8.04, "optB86b-vdW": 8.4}, "agreement": "r²SCAN, PBEsol, RPBE and optB86b-vdW put the migration barrier from 6.25 to 6.70 eV, a spread of 7% of r²SCAN's value."}, "rates": {"about": "Each is log₁₀ of a rate in s⁻¹, as ν exp(−E/kT) with that functional's energy. ν is 5.7 THz, the frequency in a sine-shaped well of the limiting hop's r²SCAN height, length and mass. That leaves out the entropy and the number of equivalent hops, which can add two or more decades, and an error of 0.1 eV is 0.75 decades at 400 °C.", "one pair's passages over the highest saddle": {"100 °C": {"r²SCAN": -72.9, "PBEsol": -77.8, "RPBE": -71.6, "optB86b-vdW": -74.1}, "400 °C": {"r²SCAN": -34.7, "PBEsol": -37.4, "RPBE": -34.0, "optB86b-vdW": -35.4}, "800 °C": {"r²SCAN": -17.0, "PBEsol": -18.7, "RPBE": -16.6, "optB86b-vdW": -17.4}}}, "the lowest form, in r²SCAN": {"form": "The guest is on a site of Zr, 0.02 Å from its centre. Empty site: Zr (3.6 Å from the guest).", "guest's nearest atoms' distances, Å": {"B": [2.51, 2.51, 2.51, 2.51, 2.51, 2.51, 2.52, 2.52, 2.52, 2.52, 2.52, 2.52], "Zr": [3.15, 3.15, 3.15, 3.15, 3.15, 3.15]}, "guest's Bader charge, e": 0.91, "guest's Bader volume, Å³": 13.7, "guest's moment, μB": 0.0, "relaxation volume, Å³": -9.6, "atoms around the guest (x y z from it, Å)": "B 1.57 0.91 1.74; B 0.00 -1.81 1.74; B 0.00 1.81 1.74; B -1.57 -0.91 1.74; B -1.57 0.91 1.74; B 1.57 -0.91 1.74; B -1.53 0.89 -1.80; B 0.00 1.77 -1.80; B -1.53 -0.89 -1.80; B 0.00 -1.77 -1.80; B 1.54 0.89 -1.80; B 1.53 -0.89 -1.80; Zr 1.57 -2.72 -0.03; Zr 3.15 0.00 -0.03; Zr -1.57 2.72 -0.03; Zr -3.15 0.00 -0.03; Zr 1.57 2.73 -0.03; Zr -1.57 -2.73 -0.03"}, "the highest saddle, in r²SCAN": {"on a hop in which": "the guest moves 3.09 Å", "guest's nearest atoms' distances, Å": {"B": [2.18, 2.18, 2.18, 2.18], "Zr": [2.76, 2.76]}, "guest's Bader charge, e": 0.82, "guest's Bader volume, Å³": 16.0, "guest's moment, μB": 1.32, "relaxation volume, Å³": 0.1, "guest's moment in the other methods, μB": {"PBEsol": 0.05, "RPBE": 0.86, "optB86b-vdW": 0.07}, "atoms around the guest (x y z from it, Å)": "B 0.82 0.47 1.96; B -0.82 -0.48 1.96; B 0.82 0.47 -1.97; B -0.82 -0.47 -1.97; Zr 2.39 1.38 0.00; Zr -2.39 -1.38 0.00; B 2.33 -0.47 1.77; B 2.33 -0.47 -1.78; B -2.33 0.47 1.77; B 0.76 2.25 1.78; B -2.33 0.47 -1.78; B 0.76 2.25 -1.78; B -0.76 -2.26 1.78; B -0.76 -2.26 -1.78"}, "path": {"about": "Energies here are r²SCAN's with the quicker settings, over form A, which is the lowest with the final ones. These hops can be repeated without end, and each round advances the guest by 1.58 Å along [1 0 0] on average.", "forms": {"A": {"energy, eV": 0.0, "form": "The guest is on a site of Zr, 0.02 Å from its centre. Empty site: Zr (3.6 Å from the guest)."}, "B": {"energy, eV": 0.07, "form": "The guest is on a site of Zr, 0.03 Å from its centre. Empty site: Zr (3.1 Å from the guest)."}}, "hops": [{"from": "B", "to": "B", "in which": "an atom of Zr moves 3.07 Å", "top, eV": 5.73}, {"from": "B", "to": "B", "in which": "the guest moves 3.09 Å", "top, eV": 6.18}]}, "run_times": ["r²SCAN relaxation of the perfect supercell, in our DFT code (192 atoms): 78 s on 16 vCPUs (AMD EPYC).", "r²SCAN single points at the full cutoff, on the fine mesh with a search for lower electronic states, and on the coarse mesh, in our DFT code, 7 runs (191 to 192 atoms): 474 to 1,432 s each on 16 vCPUs (AMD EPYC, Intel Xeon).", "single points in PBEsol, RPBE, optB86b-vdW, in our DFT code, 4 runs (191 to 192 atoms): 159 to 2,344 s each on 8 vCPUs (AMD EPYC).", "relaxations of a reference crystal or molecule in each functional, in our DFT code, 8 runs (1 to 36 atoms): 5 to 37 s each on 8 vCPUs (AMD EPYC).", "a search for forms and paths with the learned potential PET-OMat-S 1.0, which only proposes structures (191 atoms): 2,135 s on 8 vCPUs (AMD EPYC).", "a stretch of the search for the lowest path, which is many r²SCAN relaxations and elastic bands, in our DFT code, 7 runs (191 atoms): 7 to 6,189 s each on 16 vCPUs (AMD EPYC, Intel Xeon).", "single points in HSE06, in our DFT code (191 atoms): 147 s on one H100.", "a search for single sites' forms with the learned potential PET-OMat-S 1.0, which only proposes structures, 2 runs (191 to 192 atoms): 284 to 496 s each on 4 vCPUs (AMD EPYC, Intel Xeon).", "r²SCAN relaxations of one site, in our DFT code, 2 runs (191 to 192 atoms): 77 to 356 s each on 8 vCPUs (AMD EPYC)."]}